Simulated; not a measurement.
{"formula": "Ni6IrZn", "space_group": "P4/mmm", "property": "plasma frequency and Fermi velocity", "method": {"name": "r²SCAN", "program": "The DFT code and BoltzTraP2 26.3.1", "known_error": "In our tests on 28 metals, its plasma frequencies missed the measured ones by 13% in the median and were mostly too high, most of all in the magnets Fe and FeSn, at 1.7 and 2.6 times the measured."}, "notes": ["BoltzTraP2 interpolated the bands from 500 irreducible k-points. The sums over the Fermi surface are at 300 K, without spin–orbit coupling. The plasma frequency is Drude's, unscreened. All electrons are taken to have one mean free path λ, which isn't calculated. Correlations that make electrons heavier are left out.", "These are the figures of the magnetic order that is given, and can change much with that order.", "The remaining notes are on the crystal's structure and ground state.", "The magnetic orders were compared without spin–orbit coupling, which is strong on Ir, and can change which is lowest.", "r²SCAN can give a metal moments that are too large, or that the real one lacks, and can choose the wrong order."], "structure": {"cell": {"a": 3.578, "c": 7.076}, "sites": [["Ni", "1a", 0, 0, 0], ["Ni", "1b", 0, 0, 0.5], ["Ni", "4i", 0, 0.5, 0.2521], ["Ir", "1c", 0.5, 0.5, 0], ["Zn", "1d", 0.5, 0.5, 0.5]], "relaxed_in": "r²SCAN", "starting_structure": "a calculated one from the Alexandria database"}, "values": {"plasma_frequency_eV": 5.31, "rms_fermi_velocity_1e5_m_per_s": 4.03, "resistivity_times_mean_free_path_1e-16_ohm_m2": 8.74, "lowest_plasma_frequency_eV": 4.92, "highest_plasma_frequency_eV": 5.5, "resistivity_times_mean_free_path_along_best_axis_1e-16_ohm_m2": 7.78, "resistivity_times_mean_free_path_along_worst_axis_1e-16_ohm_m2": 11.6, "spin_polarisation_of_current_percent": 49}, "ground_state": {"method": "r²SCAN", "program": "dft", "energy_above_hull_meV_per_atom": 9, "magnetic_order": "ferromagnetic"}, "notes_on_the_results": {"notes": ["The plasma frequency is 5.50 eV in the ab plane and 4.92 along c, with a root mean square of 5.31.", "The resistivity times λ is 7.78 × 10⁻¹⁶ Ω m² in the ab plane and 11.6 along c, with a harmonic mean of 8.74.", "The mean plasma frequency is 4.59 eV for the majority spin and 2.68 eV for the minority spin, which add in squares. In these sums the two spins have 0.20 and 0.56 states per eV and atom, with root-mean-square velocities of 6.83 and 2.36 × 10⁵ m/s. With one relaxation time, the current's spin polarisation is 49%, in favour of the majority spin."]}, "run_times": {"this_property": ["r²SCAN single point with band energies, 5 runs (8 atoms, 968 k-points, spin-polarised): from 11 s (bands at 90 k-points) to 25 s (bands at 320 k-points) on 16 vCPUs (AMD EPYC), summing to 92 s.", "BoltzTraP2, band interpolation and Boltzmann transport, 3 runs (8 atoms, 17 bands): from 20 s (500 irreducible k-points) to 31 s (216 irreducible k-points) on 4 vCPUs (AMD EPYC), summing to 82 s.", "Together these used 30 vCPU-minutes."]}}